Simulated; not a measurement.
{"series": "Atoms on a site of Zr, beside a vacancy on a site of Se, in monolayer ZrSe₂", "what_changes": "what is put in", "about": "These values are gathered from the members' own records, and the series may have further members that aren't given here. A pair of members is compared in the methods that have both. The methods disagree on it if two put it in opposite orders, each by more than any stated margin, and it's otherwise too close to tell if one is within that margin. Signs are counted likewise. A percentage is null where the mean size is within the margin. Agreement between methods doesn't show that they're right.", "quantities": [{"quantity": "the neutral defect's formation energy, with every element from its own phase, in eV", "methods_and_checks": ["Plane-wave DFT, of single defects or pairs in free-standing monolayers, in cells of 72 to 252 sites at Γ, with no spin–orbit coupling. Each charge's lowest shape and spin was searched for, and charged cells are corrected to a lone defect. HSE06, r²SCAN+rVV10 and rev-vdW-DF2 are relaxed on their own lattices. The screened hybrid, whose exact exchange follows the sheet's screening, is a single point on HSE06's structure. X_Y is X on a site of Y, v a vacancy, ad an adatom and i an interstitial. The levels missed their lab check, by about 15% of the gap against 12 that were measured on substrates, and ordered those no better than chance. HSE06's type of doping was right in 24 of 26 cases. No formation energy was checked against a measurement."], "members": [{"member": "v_Zr–v_Se", "note": "The defect overlaps its images, so this value depends on the cell's size. In r²SCAN+rVV10 it moves by +0.20 eV from Γ to the zone's boundary. The defect bends or strains the whole cell, so its energies depend on the cell's size, and a substrate would change them.", "HSE06": 7.15, "r²SCAN+rVV10": 7.31, "rev-vdW-DF2": 6.43}, {"member": "Ti_Zr–v_Se", "note": "A carrier spreads over the cell, so this value depends on the cell's size. In r²SCAN+rVV10 it moves by +0.26 eV from Γ to the zone's boundary.", "HSE06": 3.33, "r²SCAN+rVV10": 3.44, "rev-vdW-DF2": 2.74}, {"member": "V_Zr–v_Se", "note": "Its reservoir is a metal that HSE06 suits poorly. The defect overlaps its images, so this value depends on the cell's size. In r²SCAN+rVV10 it moves by +0.18 eV from Γ to the zone's boundary.", "HSE06": 3.46, "r²SCAN+rVV10": 4.26, "rev-vdW-DF2": 4.14}, {"member": "Nb_Zr–v_Se", "note": "The defect overlaps its images, so this value depends on the cell's size. In r²SCAN+rVV10 it moves by +0.24 eV from Γ to the zone's boundary. In rev-vdW-DF2 a carrier spreads over the cell, unlike in HSE06.", "HSE06": 4.59, "r²SCAN+rVV10": 4.77, "rev-vdW-DF2": 4.09}, {"member": "Mo_Zr–v_Se", "note": "A carrier spreads over the cell, so this value depends on the cell's size. In r²SCAN+rVV10 it moves by +0.24 eV from Γ to the zone's boundary.", "HSE06": 5.78, "r²SCAN+rVV10": 5.95, "rev-vdW-DF2": 5.39}, {"member": "Ta_Zr–v_Se", "note": "The defect overlaps its images, so this value depends on the cell's size. In r²SCAN+rVV10 it moves by +0.33 eV from Γ to the zone's boundary. In r²SCAN+rVV10 and rev-vdW-DF2 a carrier spreads over the cell, unlike in HSE06.", "HSE06": 5.01, "r²SCAN+rVV10": 5.07, "rev-vdW-DF2": 4.11}, {"member": "W_Zr–v_Se", "note": "The defect overlaps its images, so this value depends on the cell's size. In r²SCAN+rVV10 it moves by +0.27 eV from Γ to the zone's boundary. In r²SCAN+rVV10 a carrier spreads over the cell, unlike in HSE06.", "HSE06": 6.69, "r²SCAN+rVV10": 6.85, "rev-vdW-DF2": 5.97}, {"member": "Re_Zr–v_Se", "note": "Its reservoir is a metal that HSE06 suits poorly. The defect overlaps its images, so this value depends on the cell's size. In r²SCAN+rVV10 it moves by +0.19 eV from Γ to the zone's boundary.", "HSE06": 6.76, "r²SCAN+rVV10": 7.11, "rev-vdW-DF2": 6.29}], "agreement": {"margin": 0.1, "all methods": {"on_each_member's_sign": {"agree": 8, "disagree": 0}, "on_each_pair's_order": {"agree": 24, "disagree": 0, "too_close_to_tell": 4}}, "r²SCAN+rVV10 against HSE06": {"on_each_member's_sign": {"agree": 8, "disagree": 0}, "on_each_pair's_order": {"agree": 27, "disagree": 0, "too_close_to_tell": 1}, "mean_difference": 0.249, "mean_absolute_difference_as_percent_of_the_mean_size": 4.7, "mean_absolute_difference_in_changes_between_members_as_percent_of_their_mean_size": 12.8}, "rev-vdW-DF2 against HSE06": {"on_each_member's_sign": {"agree": 8, "disagree": 0}, "on_each_pair's_order": {"agree": 24, "disagree": 0, "too_close_to_tell": 4}, "mean_difference": -0.451, "mean_absolute_difference_as_percent_of_the_mean_size": 11.6, "mean_absolute_difference_in_changes_between_members_as_percent_of_their_mean_size": 26.9}}}, {"quantity": "the (+1/0) level, in eV above the middle of each method's own gap", "methods_and_checks": ["Plane-wave DFT, of single defects or pairs in free-standing monolayers, in cells of 72 to 252 sites at Γ, with no spin–orbit coupling. Each charge's lowest shape and spin was searched for, and charged cells are corrected to a lone defect. HSE06, r²SCAN+rVV10 and rev-vdW-DF2 are relaxed on their own lattices. The screened hybrid, whose exact exchange follows the sheet's screening, is a single point on HSE06's structure. X_Y is X on a site of Y, v a vacancy, ad an adatom and i an interstitial. The levels missed their lab check, by about 15% of the gap against 12 that were measured on substrates, and ordered those no better than chance. HSE06's type of doping was right in 24 of 26 cases. No formation energy was checked against a measurement."], "members": [{"member": "v_Zr–v_Se", "note": "HSE06's gap is 1.21 eV. In HSE06 the charge +1 is never the lowest (negative U).", "HSE06": -0.69, "screened hybrid": -0.73}, {"member": "Ti_Zr–v_Se", "note": "HSE06's gap is 1.21 eV. A carrier spreads over the cell, so this is a shallow, band-like level whose depth is mostly set by the cell's size, above all in the screened hybrid. In r²SCAN+rVV10 it moves by +0.02 eV from Γ to the zone's boundary.", "HSE06": 0.2, "screened hybrid": 0.29, "r²SCAN+rVV10": 0.27, "rev-vdW-DF2": 0.09}, {"member": "V_Zr–v_Se", "note": "HSE06's gap is 1.21 eV.", "HSE06": -0.04, "screened hybrid": -0.07, "r²SCAN+rVV10": -0.03, "rev-vdW-DF2": -0.04}, {"member": "Nb_Zr–v_Se", "note": "HSE06's gap is 1.21 eV. In rev-vdW-DF2 a carrier spreads over the cell, unlike in HSE06.", "HSE06": 0.23, "screened hybrid": 0.2, "r²SCAN+rVV10": 0.15, "rev-vdW-DF2": 0.07}, {"member": "Mo_Zr–v_Se", "note": "HSE06's gap is 1.21 eV. A carrier spreads over the cell, so this is a shallow, band-like level whose depth is mostly set by the cell's size, above all in the screened hybrid. In r²SCAN+rVV10 it moves by +0.07 eV from Γ to the zone's boundary.", "HSE06": 0.42, "screened hybrid": 0.4, "r²SCAN+rVV10": 0.26, "rev-vdW-DF2": 0.03}, {"member": "Ta_Zr–v_Se", "note": "HSE06's gap is 1.21 eV. In r²SCAN+rVV10, rev-vdW-DF2 and r²SCAN+rVV10 with spin–orbit coupling a carrier spreads over the cell, unlike in HSE06.", "HSE06": 0.34, "screened hybrid": 0.33, "r²SCAN+rVV10": 0.25, "rev-vdW-DF2": 0.08}, {"member": "W_Zr–v_Se", "note": "HSE06's gap is 1.21 eV. In r²SCAN+rVV10 and r²SCAN+rVV10 with spin–orbit coupling a carrier spreads over the cell, unlike in HSE06.", "HSE06": 0.34, "screened hybrid": 0.32, "r²SCAN+rVV10": 0.25, "rev-vdW-DF2": 0.03}, {"member": "Re_Zr–v_Se", "note": "HSE06's gap is 1.21 eV.", "HSE06": 0.01, "screened hybrid": -0.01, "r²SCAN+rVV10": -0.02, "rev-vdW-DF2": -0.17}], "agreement": {"margin": 0.1, "all methods": {"on_each_member's_sign": {"agree": 1, "disagree": 0, "too_close_to_tell": 7}, "on_each_pair's_order": {"agree": 15, "disagree": 0, "too_close_to_tell": 13}}, "screened hybrid against HSE06": {"on_each_member's_sign": {"agree": 6, "disagree": 0, "too_close_to_tell": 2}, "on_each_pair's_order": {"agree": 21, "disagree": 0, "too_close_to_tell": 7}, "mean_difference": -0.01, "mean_absolute_difference_as_percent_of_the_mean_size": 11.5, "mean_absolute_difference_in_changes_between_members_as_percent_of_their_mean_size": 9.7}, "r²SCAN+rVV10 against HSE06": {"on_each_member's_sign": {"agree": 5, "disagree": 0, "too_close_to_tell": 2}, "on_each_pair's_order": {"agree": 11, "disagree": 0, "too_close_to_tell": 10}, "mean_difference": -0.0529, "mean_absolute_difference_as_percent_of_the_mean_size": 33.5, "mean_absolute_difference_in_changes_between_members_as_percent_of_their_mean_size": 43.6}, "rev-vdW-DF2 against HSE06": {"on_each_member's_sign": {"agree": 0, "disagree": 0, "too_close_to_tell": 7}, "on_each_pair's_order": {"agree": 8, "disagree": 0, "too_close_to_tell": 13}, "mean_difference": -0.201, "mean_absolute_difference_as_percent_of_the_mean_size": 89.2, "mean_absolute_difference_in_changes_between_members_as_percent_of_their_mean_size": 76.6}}}, {"quantity": "the (0/-1) level, in eV above the middle of each method's own gap", "methods_and_checks": ["Plane-wave DFT, of single defects or pairs in free-standing monolayers, in cells of 72 to 252 sites at Γ, with no spin–orbit coupling. Each charge's lowest shape and spin was searched for, and charged cells are corrected to a lone defect. HSE06, r²SCAN+rVV10 and rev-vdW-DF2 are relaxed on their own lattices. The screened hybrid, whose exact exchange follows the sheet's screening, is a single point on HSE06's structure. X_Y is X on a site of Y, v a vacancy, ad an adatom and i an interstitial. The levels missed their lab check, by about 15% of the gap against 12 that were measured on substrates, and ordered those no better than chance. HSE06's type of doping was right in 24 of 26 cases. No formation energy was checked against a measurement."], "members": [{"member": "v_Zr–v_Se", "note": "HSE06's gap is 1.21 eV. In rev-vdW-DF2 a carrier spreads over the cell, unlike in HSE06. In HSE06 the charge -1 is never the lowest (negative U).", "HSE06": 0.7, "screened hybrid": 0.56, "r²SCAN+rVV10": 0.52, "rev-vdW-DF2": 0.44}, {"member": "Ti_Zr–v_Se", "note": "No such level was found in or near the gap."}, {"member": "V_Zr–v_Se", "note": "No such level was found in or near the gap."}, {"member": "Nb_Zr–v_Se", "note": "No such level was found in or near the gap."}, {"member": "Mo_Zr–v_Se", "note": "HSE06's gap is 1.21 eV. A carrier spreads over the cell at one of the two charges, so this value depends on the cell's size. In r²SCAN+rVV10 it moves by +0.03 eV from Γ to the zone's boundary. At the charge -1 the carrier is lower when spread over the cell in r²SCAN+rVV10, where a higher state that holds it is counted.", "HSE06": 0.69, "screened hybrid": 0.65, "r²SCAN+rVV10": 0.66, "rev-vdW-DF2": 0.32}, {"member": "Ta_Zr–v_Se", "note": "No such level was found in or near the gap."}, {"member": "W_Zr–v_Se", "note": "HSE06's gap is 1.21 eV. In r²SCAN+rVV10 and r²SCAN+rVV10 with spin–orbit coupling a carrier spreads over the cell, unlike in HSE06.", "HSE06": 0.58, "screened hybrid": 0.56, "r²SCAN+rVV10": 0.54, "rev-vdW-DF2": 0.31}, {"member": "Re_Zr–v_Se", "note": "HSE06's gap is 1.21 eV.", "HSE06": 0.37, "screened hybrid": 0.35, "r²SCAN+rVV10": 0.32, "rev-vdW-DF2": 0.08}], "agreement": {"margin": 0.1, "all methods": {"on_each_member's_sign": {"agree": 3, "disagree": 0, "too_close_to_tell": 1}, "on_each_pair's_order": {"agree": 3, "disagree": 1, "too_close_to_tell": 2}}, "screened hybrid against HSE06": {"on_each_member's_sign": {"agree": 4, "disagree": 0}, "on_each_pair's_order": {"agree": 3, "disagree": 0, "too_close_to_tell": 3}, "mean_difference": -0.055, "mean_absolute_difference_as_percent_of_the_mean_size": 9.4, "mean_absolute_difference_in_changes_between_members_as_percent_of_their_mean_size": 34.5}, "r²SCAN+rVV10 against HSE06": {"on_each_member's_sign": {"agree": 4, "disagree": 0}, "on_each_pair's_order": {"agree": 4, "disagree": 0, "too_close_to_tell": 2}, "mean_difference": -0.075, "mean_absolute_difference_as_percent_of_the_mean_size": 12.8, "mean_absolute_difference_in_changes_between_members_as_percent_of_their_mean_size": 41.8}, "rev-vdW-DF2 against HSE06": {"on_each_member's_sign": {"agree": 3, "disagree": 0, "too_close_to_tell": 1}, "on_each_pair's_order": {"agree": 4, "disagree": 0, "too_close_to_tell": 2}, "mean_difference": -0.297, "mean_absolute_difference_as_percent_of_the_mean_size": 50.9, "mean_absolute_difference_in_changes_between_members_as_percent_of_their_mean_size": 31.8}}}]}